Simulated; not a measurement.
{"formula": "PuSb", "space_group": "Fm-3m", "property": "a calculation that gave no result", "of": {"calculation": "a swap", "settings": {"elements": "metals"}}, "method": {"name": "a swap, for the crystal as relaxed in r²SCAN+rVV10", "program": "dft"}, "notes": ["The remaining notes are on the crystal's structure and ground state.", "A partly filled 5f shell has several states in r²SCAN, and a calculation can end in one that is up to 0.1 eV per atom above the lowest, with another gap and another ranking of the magnetic orders. In our tests, r²SCAN's volumes for metals with moments on plutonium ran from 6% too small to 10% too large.", "The ground state's moments on plutonium are the spins alone, without the orbital moments that spin–orbit coupling brings. The real moments on plutonium, and their order, may be quite different, and in many such metals they vanish.", "DFT can miss strong correlation in the 5f bands of plutonium, so the real states at the Fermi level may be quite different.", "r²SCAN+rVV10 can give a metal moments that are too large, or that the real one lacks, and can choose the wrong order."], "caution": "The crystal's structure or ground state is in some doubt; see the notes after the results.", "structure": {"cell": {"a": 6.324}, "sites": [["Pu", "4a", 0, 0, 0], ["Sb", "4b", 0.5, 0.5, 0.5]], "relaxed_in": "r²SCAN+rVV10", "starting_structure": "a measured one from the Crystallography Open Database"}, "ground_state": {"method": "r²SCAN+rVV10", "program": "dft", "energy_above_hull_meV_per_atom": 0, "magnetic_order": "antiferromagnetic"}, "notes_on_the_results": {"notes": ["The calculation didn't finish.", "The remaining notes are on the crystal's structure and ground state.", "In its magnetic order, a distortion strains the crystal by up to 0.2%, which is averaged out in the structure that is given.", "Spin–orbit coupling takes the ground state's density of states at the Fermi level from 0.28 to 2.41 per eV per atom. So large a change may come from a sharp peak, and is then unreliable."]}, "run_times": {"this_calculation": ["The learned potential PET-OMat, relaxations of a supercell with an antisite pair (48 atoms, 2 defect positions): 33 s on 16 vCPUs (AMD EPYC).", "r²SCAN+rVV10 relaxation in a fixed cell, with its SCF unconverged, 4 runs (48 atoms, 12 k-points, spin-polarised): 20 to 42 min each on 16 vCPUs, summing to 2.2 h.", "r²SCAN+rVV10 relaxation in a fixed cell, unfinished, 4 runs (48 atoms, 12 k-points, spin-polarised): 5.0 h each on 32 vCPUs (Intel Xeon), summing to 20 h.", "r²SCAN+rVV10 single point, 2 runs (8 atoms, spin-polarised): 3.9 min (672 k-points) and 6.2 min (72 k-points) on 16 vCPUs (Intel Xeon).", "Together these used 678 vCPU-hours."]}}